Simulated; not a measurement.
{"formula": "Lu2CuO4", "space_group": "I4/mmm", "property": "refractive index and optical absorption", "method": {"name": "r²SCAN by independent particles, moved to HSE06's gap, without excitons, local fields, phonons or spin–orbit coupling", "program": "dft", "known_error": "We have no test on magnets, and in our tests on 54 other crystals with direct gaps over 1.2 eV, it missed the refractive index measured below the gap by 3% on average."}, "notes": ["r²SCAN puts lutetium's filled 4f level too high, so it may form the valence top here or mix into it, where a real crystal's doesn't.", "The onsets share the error of HSE06's gap. In our tests on nine magnetic oxides of copper, HSE06's gap was always wider than the measured one, by 1.4 eV on average.", "The remaining notes are on the crystal's structure and ground state.", "r²SCAN can choose the wrong magnetic order, or give one to a crystal that really has none."], "caution": "Some of these results are doubtful; see the notes after them.", "values": {"refractive_index_at_long_wavelengths": 2.24, "electronic_permittivity": 5.01, "refractive_index_at_589_nm": 2.37, "refractive_index_at_589_nm_by_polarisation": {"across c": 2.56, "along c": 1.96}, "birefringence_at_long_wavelengths": 0.447, "birefringence_at_589_nm": 0.602, "abbe_number": 9.9, "onset_of_direct_absorption_at_1_per_μm_eV": 3.47, "onset_above_band_gap_eV": 0.82, "onset_of_direct_absorption_at_10_per_μm_eV": 3.51, "direct_absorption_at_589_nm_per_μm": 0, "efficiency_of_an_ideal_solar_cell_0.5_μm_thick_by_direct_absorption_percent": 1.2}, "structure": {"cell": {"a": 3.799, "c": 11.359}, "sites": [["Lu", "4e", 0, 0, 0.3481], ["Cu", "2a", 0, 0, 0], ["O", "4c", 0, 0.5, 0], ["O", "4d", 0, 0.5, 0.25]], "relaxed_in": "r²SCAN", "starting_structure": "a calculated one from the Alexandria database"}, "ground_state": {"method": "r²SCAN", "program": "dft", "energy_above_hull_meV_per_atom": 78, "magnetic_order": "antiferromagnetic"}, "notes_on_the_results": {"notes": ["Every transition is moved up by 2.21 eV, which makes the least direct gap 3.31 eV, as in HSE06. The band gap in HSE06 is 2.66 eV, and without phonons nothing is absorbed between the two.", "The transition across r²SCAN's least direct gap is weak: its Kane energy 2|p|²/m is 0.01 eV, as a mean over polarisations (0.00 across c and 0.04 along c). That is summed over the 2 transitions within about 0.03 eV of the lowest. No transition at that point up to 3.0 eV higher has a mean Kane energy of 1 eV.", "Some polarisation reaches 1 per μm at 3.47 eV, and at 4.39 eV all of them do, a spread of 0.92 eV. By axis, it is first reached at 3.47 eV across c and 4.39 eV along c.", "Up to 10 eV, the mean ε₂, smoothed, has a peak of 14 at 3.6 eV.", "Sunlight (AM1.5G) offers 4.4 mA/cm² above the band gap of 2.66 eV, of which a film 500 nm thick on a mirror, with no reflection at its front, absorbs 0.6 by direct transitions. With only the radiative loss of a perfect absorber with that gap, a film's efficiency would be 1.2%. With so indirect a gap a real film also absorbs with a phonon's help, as silicon does, and could be far more efficient. That is as uncertain as the absorption near the edge.", "The shift exceeds the gap that it corrects, so the strength of the absorption near the edge is uncertain. Where that absorption is strong, the index is uncertain too, even at long wavelengths. In a magnet one shift for all transitions is crude, and those within an ion's own shell, which colour many such crystals, are missing.", "The remaining notes are on the crystal's structure and ground state.", "Without a U, the gap in r²SCAN of a compound with moments on an open d shell can be several times too narrow."]}, "run_times": {"this_property": ["HSE06 single point with band energies (14 atoms, 48 k-points, bands at 7 k-points, spin-polarised): 30 s on 16 vCPUs (AMD EPYC).", "r²SCAN single point with independent-particle optics, 2 runs (14 atoms, 256 k-points, spin-polarised): 19 s (1 k-point for the optics, 38 empty bands) and 8.3 min (58 empty bands) on 16 vCPUs (AMD EPYC).", "Together these used 2.4 vCPU-hours."]}}